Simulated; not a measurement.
{"formula": "AlN", "space_group": "P6_3mc", "property": "the optical frequencies, with the atoms that move in each", "method": {"name": "lattice dynamics at Γ, starting from the crystal as relaxed in RPBE", "program": "our DFT code", "run_in": "RPBE", "as_run": ["Our DFT code calculated the vibrations at Γ by perturbation theory in RPBE, for the relaxed crystal."], "in_general": "The harmonic frequencies at the zone centre of the primitive cell are calculated in the ground state's own method and magnetic order, for a metal or an insulator. They leave out the longitudinal shift, anharmonicity and the rest of the zone, so they can't show that a crystal is stable. Against 15 or more crystals' measurements, r²SCAN's and HSE06's highest frequency was typically 2 or 3% off, more if soft. Our DFT code gives the force constants, or VASP the forces on displaced atoms, from which our own scripts take them. The scripts impose the crystal's symmetry and the acoustic sum rule, and find the modes."}, "notes": ["Our DFT code calculated the vibrations at Γ by perturbation theory in RPBE, for the relaxed crystal."], "values": {"lowest_optical_vibration_at_Γ_in_cm⁻¹": 235, "highest_vibration_at_Γ_without_the_longitudinal_shift_in_cm⁻¹": 695}, "structure": {"cell": {"a": 3.149, "c": 5.05}, "sites": [["Al", "2b", "1/3", "2/3", 0], ["N", "2b", "1/3", "2/3", 0.3815]], "relaxed_in": "RPBE", "starting_structure": "a measured one from the Crystallography Open Database"}, "notes_on_the_results": {"notes": ["Optical vibrations at Γ in cm⁻¹, each with the element that has the largest share of its kinetic energy: 235 (×2, 71% Al), 527 (100% Al), 582 (66% N), 623 (×2, 71% N), 636 (×2, 66% N), 695 (100% N). In a polar crystal these are the transverse frequencies.", "Each element's frequency in cm⁻¹, if one of its atoms moved in every primitive cell, all in step, with the other atoms held, as a root mean square over sites and directions: Al 402 and N 551. That leaves out the forces between an atom and its own copies, the nearest 3.1 Å away, so an atom that moved alone could be far faster. The root mean square of all the frequencies at Γ, with the three acoustic ones as zero, is 483 cm⁻¹."]}, "run_times": {"this_calculation": ["Our DFT code, RPBE DFPT Γ-point phonons with their ground state (4 atoms, 245 k-points): 3 s on 4 vCPUs (Intel Xeon)."]}}